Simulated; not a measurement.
{"formula": "HfZrInC", "space_group": "R3m", "property": "relaxed structure and formation energy", "method": {"name": "r²SCAN", "program": "dft", "known_error": "On alloys and other crystals with few anions or none in our tests, it missed measured formation enthalpies by 0.05 eV per atom and volumes by 1.5% on average. Its competing phases and elements may have used any of our builds. Put on one zero, their energies agreed within 0.13 meV per atom in nine of ten, but about one magnetic run in fifty ended in another state."}, "notes": ["A learned potential took the relaxation's first steps, and DFT finished it. No distortion of lower symmetry was looked for, except any that an order of spins or orbitals brings, so the crystal may be unstable against one.", "The values with spin–orbit coupling rest on a further run, with no atom moved. All the others leave it out.", "The hull is built from a list of measured and predicted phases of these elements, in the same method. Most of those were relaxed by a learned potential and then loosely by DFT, which in a few left the potential's cell as it was.", "In our tests the cohesive energies of 22 transition metals missed by 0.4 eV per atom on average, and a compound carries its elements' errors in proportion.", "The states at the Fermi level are averaged over about 0.1 eV.", "Our list of phases has no other structure of this formula, so none was compared."], "values": {"formation_energy_eV_per_atom": -0.806, "energy_above_hull_meV_per_atom": 21, "cohesive_energy_eV_per_atom": 6.32, "band_gap_eV": 0.0, "states_at_fermi_level_per_eV_per_atom": 0.23, "unenhanced_sommerfeld_coefficient_mJ_per_K2_per_mol_of_atoms": 0.53, "density_g_per_cm3": 9.15, "volume_Å3_per_atom": 18.0, "magnetic_order": "none", "formation_energy_with_spin_orbit_eV_per_atom": -0.808, "band_gap_with_spin_orbit_eV": 0.0, "states_at_fermi_level_with_spin_orbit_per_eV_per_atom": 0.23, "dimensions_of_bonding": 3, "is_polar": true, "nearest_neighbours_Å": {"Hf–C": 2.25, "Zr–C": 2.32, "Hf–In": 3.16}, "neighbours": {"Hf": "3 C at 2.25 Å, 3 Zr at 3.13 Å, 3 In at 3.16 Å and 6 Hf at 3.33 Å", "Zr": "3 C at 2.32 Å, 3 Hf at 3.13 Å, 3 In at 3.17 Å and 6 Zr at 3.33 Å", "In": "3 Hf at 3.16 Å, 3 Zr at 3.17 Å and 6 In at 3.33 Å", "C": "3 Hf at 2.25 Å and 3 Zr at 2.32 Å [CHf₃Zr₃ octahedron, angles 86 to 95°]"}, "lowest_mixture_of_other_formulas": [{"formula": "Hf4Zr2In3C3", "space_group": "C2/c", "share_of_atoms": 0.75, "formation_energy_eV_per_atom": -0.825, "structure_is_from": "OQMD"}, {"formula": "Zr2InC", "space_group": "P6_3/mmc", "share_of_atoms": 0.25, "formation_energy_eV_per_atom": -0.832, "structure_is_from": "the Materials Project"}], "energy_above_that_mixture_meV_per_atom": 21}, "structure": {"cell": {"a": 3.329, "c": 22.496}, "sites": [["Hf", "3a", 0, 0, 0], ["Zr", "3a", 0, 0, 0.2237], ["In", "3a", 0, 0, 0.4448], ["C", "3a", 0, 0, 0.6148]], "relaxed_in": "r²SCAN", "before_relaxation": {"source": "a calculated one from the Alexandria database", "space_group": "R3m", "cell": {"a": 3.341, "c": 22.662}, "sites": [["Hf", "3a", 0, 0, 0], ["Zr", "3a", 0, 0, 0.2244], ["In", "3a", 0, 0, 0.4452], ["C", "3a", 0, 0, 0.6152]]}}, "notes_on_the_results": {"notes": ["Through its 3 C, Hf shares edges with 3 Zr, and corners with 6 Hf (Hf–C–Hf 95°) and 3 Zr. Through its 3 C, Zr shares edges with 3 Hf, and corners with 3 Hf and 6 Zr (Zr–C–Zr 92°). That count leaves out In.", "The formation energy is relative to hcp Hf, ω-Zr (lower in r²SCAN than its usual form), tetragonal In and graphite.", "No lower state came from starting with parallel or opposed spins."]}, "run_times": {"relaxation_and_ground_state": ["The learned potential PET-MAD, first guess at the structure, which DFT may not use (4 atoms): 11 s on 4 vCPUs (AMD EPYC).", "r²SCAN single point, 8 runs: from 9 s (4 atoms, 121 k-points, spin-polarised) to 27 s (4 atoms, 512 k-points, spin-polarised, light settings) on 4 vCPUs, summing to 2.3 min.", "r²SCAN relaxation (4 atoms, 675 k-points, 5 steps): 28 s on 4 vCPUs (Intel Xeon).", "r²SCAN relaxation (4 atoms, 3,200 k-points, 4 steps): 20 s on 16 vCPUs (Intel Xeon).", "r²SCAN single point with band energies (4 atoms, 722 k-points, bands at 319 k-points): 24 s on 4 vCPUs (Intel Xeon).", "r²SCAN single point with density of states (4 atoms, 2,646 k-points): 79 s on 4 vCPUs (Intel Xeon).", "r²SCAN+SOC single point with density of states (4 atoms, 2,646 k-points): 36 s on 16 vCPUs (Intel Xeon).", "Together these used 34 vCPU-minutes."]}}